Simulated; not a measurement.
{"formula": "SrSn(PO4)2", "space_group": "C2/c", "property": "band gap under pressure", "method": {"name": "r²SCAN, from cells of slightly less and more volume with the shape and atoms relaxed, at 0 K", "program": "dft", "known_error": "In our tests of r²SCAN on nine mostly stiff crystals without moments, the gap's dE/d ln V was on average 1.0 eV from the measured one and its dE/dP 7 meV per GPa, though a soft crystal's error per GPa can be many times that."}, "notes": ["The slopes leave out spin–orbit coupling, which can change them.", "The remaining notes are on the crystal's structure and ground state.", "The gap in r²SCAN is typically 20 to 30% too narrow, by our tests."], "structure": {"cell": {"a": 16.746, "b": 5.24, "c": 8.133, "beta": 115.98}, "sites": [["Sr", "4e", 0, 0.6796, 0.25], ["Sn", "4c", 0.25, 0.25, 0], ["P", "8f", 0.1416, 0.2383, 0.258], ["O", "8f", 0.0513, 0.2801, 0.1012], ["O", "8f", 0.1416, 0.0197, 0.8544], ["O", "8f", 0.1584, 0.459, 0.3983], ["O", "8f", 0.2209, 0.2297, 0.2127]], "relaxed_in": "r²SCAN", "starting_structure": "a measured one from the Crystallography Open Database"}, "values": {"gap_slope_with_pressure_meV_per_GPa": 59.3, "gap_slope_with_log_volume_eV": -3.97, "least_direct_gap_slope_with_log_volume_eV": -3.89, "hydrostatic_bulk_modulus_GPa": 66.9}, "ground_state": {"method": "r²SCAN", "program": "dft", "energy_above_hull_meV_per_atom": 0, "band_gap_eV": 4.68, "band_gap_with_spin_orbit_eV": 4.68, "magnetic_order": "none"}, "notes_on_the_results": {"notes": ["With 2% less and more volume (steps of 0.02 in ln V), and the shape and atoms relaxed, the pressure changes by +1.39 and −1.28 GPa, which is a bulk modulus of 66.9 GPa. Each 1% of volume changes a by 0.58%, b by 0.08% and c by 0.50%, and the angles too.", "The r²SCAN gap changes by +81 meV when squeezed and by −78 meV when stretched, so dE/d ln V is −3.97 eV and dE/dP is 59.3 meV per GPa.", "The least direct gap changes by +79 meV when squeezed and by −77 meV when stretched, so its dE/d ln V is −3.89 eV and its dE/dP is 58.1 meV per GPa."]}, "run_times": {"this_property": ["r²SCAN relaxation in a fixed cell, 7 runs (24 atoms, 135 k-points): from 14 s (2 steps) to 30 s (6 steps) on 16 vCPUs (AMD EPYC), summing to 2.5 min.", "r²SCAN single point with band energies, 3 runs (24 atoms, 36 k-points): from 9 s (bands at 47 k-points) to 13 s (bands at 51 k-points) on 16 vCPUs (AMD EPYC), summing to 34 s.", "Together these used 49 vCPU-minutes."]}}